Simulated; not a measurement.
{"formula": "C5H5NO5S", "space_group": "P2_12_12_1", "property": "electric field gradients and quadrupole couplings", "method": {"name": "r²SCAN+rVV10", "program": "dft", "known_error": "In our tests on 74 crystals, 83 quadrupole couplings of various elements lay typically 10% from the measured ones, and within 25% four times in five, though small ones can be far off."}, "notes": ["The gradients are for atoms at rest. Vzz is the tensor's principal value of largest size. A coupling is the size of eQVzz/h, for the isotope's tabulated quadrupole moment Q (Stone, IAEA, INDC(NDS)-0833, 2021). A site's number counts its element's sites in the structure's order.", "Our tests had no ²H, and no ¹⁴N in a molecule. Where water or a CH₃, NH₃ or NH₄ group turns, a measured coupling is an average, and can be far smaller.", "The remaining notes are on the crystal's structure and ground state.", "In a crystal of molecules, the gap in r²SCAN+rVV10 was typically 35 to 45% narrower than by G₀W₀ in our tests."], "caution": "Some of these results are doubtful; see the notes after them.", "structure": {"cell": {"a": 6.318, "b": 6.445, "c": 16.318}, "sites": [["C", "4a", 0.0989, 0.0772, 0.3229], ["C", "4a", 0.1269, 0.1186, 0.4139], ["C", "4a", 0.1605, 0.7581, 0.384], ["C", "4a", 0.1837, 0.9164, 0.451], ["C", "4a", 0.2251, 0.8367, 0.7704], ["H", "4a", 0.0535, 0.6326, 0.1988], ["H", "4a", 0.0354, 0.2375, 0.4443], ["H", "4a", 0.1488, 0.8706, 0.5133], ["H", "4a", 0.2066, 0.6701, 0.779], ["H", "4a", 0.2459, 0.8747, 0.7061], ["O", "4a", 0.0305, 0.9447, 0.7936], ["O", "4a", 0.1066, 0.8537, 0.3133], ["O", "4a", 0.1283, 0.1984, 0.61], ["O", "4a", 0.1728, 0.5725, 0.389], ["O", "4a", 0.187, 0.5772, 0.5984], ["N", "4a", 0.1576, 0.9163, 0.9443], ["S", "4a", 0.0506, 0.4061, 0.616]], "relaxed_in": "r²SCAN+rVV10", "starting_structure": "a measured one from the Crystallography Open Database"}, "values": {"sites": {"C1": {"Vzz_1e21_V_per_m2": 4.64, "asymmetry": 0.25}, "C2": {"Vzz_1e21_V_per_m2": 3.22, "asymmetry": 0.58}, "C3": {"Vzz_1e21_V_per_m2": -3.43, "asymmetry": 0.82}, "C4": {"Vzz_1e21_V_per_m2": 3.3, "asymmetry": 0.39}, "C5": {"Vzz_1e21_V_per_m2": 5.62, "asymmetry": 0.26}, "H1": {"Vzz_1e21_V_per_m2": 2.69, "asymmetry": 0.06, "isotope": "2H", "quadrupole_coupling_size_MHz": 0.186, "highest_NQR_line_MHz": 0.142}, "H2": {"Vzz_1e21_V_per_m2": 2.75, "asymmetry": 0.08, "isotope": "2H", "quadrupole_coupling_size_MHz": 0.19, "highest_NQR_line_MHz": 0.146}, "H3": {"Vzz_1e21_V_per_m2": 2.78, "asymmetry": 0.07, "isotope": "2H", "quadrupole_coupling_size_MHz": 0.192, "highest_NQR_line_MHz": 0.147}, "H4": {"Vzz_1e21_V_per_m2": 2.63, "asymmetry": 0.08, "isotope": "2H", "quadrupole_coupling_size_MHz": 0.182, "highest_NQR_line_MHz": 0.14}, "H5": {"Vzz_1e21_V_per_m2": 2.7, "asymmetry": 0.09, "isotope": "2H", "quadrupole_coupling_size_MHz": 0.187, "highest_NQR_line_MHz": 0.144}, "O1": {"Vzz_1e21_V_per_m2": 16.4, "asymmetry": 0.97, "isotope": "17O", "quadrupole_coupling_size_MHz": 10.1, "highest_NQR_line_MHz": 2.69}, "O2": {"Vzz_1e21_V_per_m2": 15.1, "asymmetry": 0.56, "isotope": "17O", "quadrupole_coupling_size_MHz": 9.37, "highest_NQR_line_MHz": 2.67}, "O3": {"Vzz_1e21_V_per_m2": 11.7, "asymmetry": 0.05, "isotope": "17O", "quadrupole_coupling_size_MHz": 7.23, "highest_NQR_line_MHz": 2.17}, "O4": {"Vzz_1e21_V_per_m2": -15.0, "asymmetry": 0.09, "isotope": "17O", "quadrupole_coupling_size_MHz": 9.28, "highest_NQR_line_MHz": 2.78}, "O5": {"Vzz_1e21_V_per_m2": 12.0, "asymmetry": 0.14, "isotope": "17O", "quadrupole_coupling_size_MHz": 7.43, "highest_NQR_line_MHz": 2.22}, "N": {"Vzz_1e21_V_per_m2": 8.45, "asymmetry": 0.96, "Vzz_axis": "at 45° to its shortest bond (to C)", "isotope": "14N", "quadrupole_coupling_size_MHz": 4.17, "highest_NQR_line_MHz": 4.13}, "S": {"Vzz_1e21_V_per_m2": 6.47, "asymmetry": 0.73, "isotope": "33S", "quadrupole_coupling_size_MHz": 10.9, "highest_NQR_line_MHz": 5.89}}}, "ground_state": {"method": "r²SCAN+rVV10", "program": "dft", "energy_above_hull_meV_per_atom": 353, "magnetic_order": "none"}, "notes_on_the_results": {"notes": ["By Löwdin's projections, N's p orbital along the axis of Vzz holds 1.10 electrons, and the two across it 1.45 each on average. These counts move charge from anions to cations, so they compare only between sites with like neighbours, and to about 0.03 electron. In our tests such counts followed large changes of a gradient, but not always those of about 10%.", "Where the asymmetry is near 1, Vzz's sign and axis say little.", "The remaining notes are on the crystal's structure and ground state.", "Its volume ends 7% smaller than in the measured structure from which it began. The calculation leaves out thermal and zero-point expansion."]}, "run_times": {"this_property": ["r²SCAN+rVV10 single point with electric field gradients (68 atoms, 60 k-points): 42 s on 16 vCPUs (Intel Xeon).", "r²SCAN+rVV10 single point (68 atoms, 60 k-points): 78 s on 16 vCPUs (Intel Xeon).", "Together these used 32 vCPU-minutes."]}}